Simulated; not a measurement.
{"formula": "PrRhZn", "space_group": "Pnma", "property": "Bader charges", "method": {"name": "r²SCAN, with Bader's analysis of the density", "program": "our DFT code", "known_error": "In our tests on ten compounds of lanthanides with 4f in the core, our DFT code's charge on the lanthanide was 0.03 to 0.08 e higher than VASP's, and no other element's differed by more."}, "notes": ["Sites are numbered by element in the order of the structure's list, and are given only where an element's atoms differ by 0.05 e or more.", "A Bader charge is not an oxidation state: in a salt it's usually smaller, and in an alloy it also counts how the atoms share the space.", "Our own script averages the atoms' charges, and gives any maximum of the density on a bond between two like atoms of a non-metal or metalloid to those atoms.", "Electrons between the atoms, as in an electride, count as an atom's unless the density has a maximum there.", "The remaining notes are on the crystal's structure and ground state.", "Pr is calculated as trivalent, with its 4f electrons held in the core, so their moment and levels are left out. Its PAW file is pslibrary's, regenerated with an added f projector that was set by agreement with VASP."], "structure": {"cell": {"a": 7.299, "b": 4.036, "c": 16.478}, "sites": [["Pr", "4c", 0.0447, 0.25, 0.2174], ["Pr", "4c", 0.1684, 0.25, 0.4401], ["Rh", "4c", 0.2386, 0.25, 0.0659], ["Rh", "4c", 0.2498, 0.25, 0.8148], ["Zn", "4c", 0.1286, 0.25, 0.6488], ["Zn", "4c", 0.4988, 0.25, 0.56]], "relaxed_in": "r²SCAN", "starting_structure": "a calculated one from the Materials Project"}, "values": {"mean_charges_e": {"Pr": 1.4, "Rh": -1.32, "Zn": -0.08}, "charges_of_unlike_sites_e": {"Rh1": -1.24, "Rh2": -1.41, "Zn1": -0.13, "Zn2": -0.04}, "mean_basin_volumes_Å3": {"Pr": 20.3, "Rh": 23.8, "Zn": 16.6}}, "ground_state": {"method": "r²SCAN", "program": "our DFT code", "energy_above_hull_meV_per_atom": 0, "magnetic_order_without_4f_moments": "none"}, "run_times": {"this_property": ["Our DFT code, r²SCAN single point with Bader charges (24 atoms, 180 k-points): 50 s on 16 vCPUs (AMD EPYC)."]}}